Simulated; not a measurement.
{"formula": "SrYCuTe3", "space_group": "Cmcm", "property": "lattice thermal conductivity", "of": {"temperature_K": 300}, "method": {"name": "harmonic phonons by finite displacements in r²SCAN+rVV10", "program": "Our DFT code for the forces and phonopy 4.13 for the interpolation, with our own scripts for the force constants and sums", "known_error": "In our tests of r²SCAN, 11 of 136 crystals with a measured structure had an imaginary mode, and in 7 crystals whose lowest mode was at 20i to 73i cm⁻¹, VASP's lay within 9 cm⁻¹ of it."}, "notes": ["Wavevectors q are in the reciprocal axes of the conventional cell. After ≡ comes the shortest equivalent one.", "The values leave out spin–orbit coupling.", "The remaining notes are on the crystal's structure and ground state.", "r²SCAN+rVV10 puts Cu's and Ag's filled d levels too high, so such a compound's gap is typically 0.6 to 1.1 eV too narrow, and can close.", "With spin–orbit coupling a gap in r²SCAN+rVV10 is usually too narrow, so it needn't be nearer the real one than the gap without."], "caution": "Some of these results are doubtful; see the notes after them.", "values": {"conductivity_W_per_m_K": null}, "structure": {"cell": {"a": 4.326, "b": 14.418, "c": 11.304}, "sites": [["Sr", "4c", 0, 0.2458, 0.25], ["Y", "4a", 0, 0, 0], ["Cu", "4c", 0, 0.5297, 0.25], ["Te", "4c", 0, 0.9214, 0.25], ["Te", "8f", 0, 0.3587, 0.5659]], "relaxed_in": "r²SCAN+rVV10", "starting_structure": "a calculated one, made by putting other elements into a structure from the Materials Project or the Crystallography Open Database and relaxing it with the learned potential PET-OMat"}, "ground_state": {"method": "r²SCAN+rVV10", "program": "our DFT code", "energy_above_hull_meV_per_atom": 0, "magnetic_order": "none"}, "notes_on_the_results": {"notes": ["No conductivity was calculated, since the Boltzmann equation needs every phonon to be real.", "There are imaginary modes at 1 of the 6 wavevectors that were calculated. The lowest calculated mode is 14i cm⁻¹ at the zone-boundary point q = (1, 0, 0) ≡ (0, 1, 0). It has 56% of its kinetic energy on Te, 23% on Sr and 18% on Y, and moves the atoms mostly along c. Sr moves furthest. So the crystal would probably distort at 0 K, unless zero-point motion prevents it. Heat can make such a structure stable, which harmonic phonons can't show."]}, "run_times": {"this_property": ["Our DFT code, r²SCAN+rVV10 single point, 56 runs: from 14 s (12 atoms, 192 k-points) to 2.4 min (24 atoms, 96 k-points) on 16 vCPUs, summing to 71 min.", "Our DFT code, r²SCAN DFPT permittivity and Born charges with their ground state (12 atoms, 80 k-points, 240-point k-mesh for the density and further k-points of its own for the field's response): 2.4 min on 16 vCPUs (AMD EPYC).", "phonopy, phonon spectrum and thermal properties from given force constants (12 atoms): 5 s on 4 vCPUs (Intel Xeon).", "phonopy, phonon density of states from given force constants (12 atoms): 2 s on 4 vCPUs (Intel Xeon).", "Together these used 20 vCPU-hours."]}}